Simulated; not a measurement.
{"formula": "Ta3VMoSe10", "space_group": "R3m", "property": "electric field gradients and quadrupole couplings", "method": {"name": "r²SCAN+rVV10", "program": "dft", "known_error": "In our tests on 74 crystals, none a known magnet or with a U, 83 quadrupole couplings lay typically 10% from the measured ones, but small ones can be far off, and in four salts with nearly degenerate d orbitals Fe's Mössbauer splittings were mostly 1.6 to 3 times too large."}, "notes": ["The gradients are for atoms at rest. Vzz is the tensor's principal value of largest size. A coupling is the size of eQVzz/h, for the isotope's tabulated quadrupole moment Q (Stone, IAEA, INDC(NDS)-0833, 2021). A site's number counts its element's sites in the structure's order.", "Spin–orbit coupling is left out, which can move the gradients at and beside Ta. In our tests it moved some heavy elements' by next to nothing, and Bi's in Bi₂Se₃ by over half.", "The gradients are those of the magnetic state, whose order, uneven filling of the orbitals or slight distortion can give a site a gradient or an asymmetry that the structure's symmetry forbids. Where it makes a site's atoms differ, the largest is given. An NQR line leaves out the hyperfine field of that order, which would split it.", "The remaining notes are on the crystal's structure and ground state.", "Without a U, r²SCAN+rVV10 can turn an insulating sulfide or selenide with moments into a metal, as r²SCAN did GaV₄S₈ in our tests, though most such metals had no gap in HSE06 either.", "r²SCAN+rVV10 can give a metal moments that are too large, or that the real one lacks, and can choose the wrong order."], "caution": "The crystal's structure or ground state is in some doubt; see the notes after the results.", "values": {"sites": {"Ta1": {"Vzz_1e21_V_per_m2": -17.3, "asymmetry": 0.0, "isotope": "181Ta", "quadrupole_coupling_size_MHz": 1330, "highest_NQR_line_MHz": 285}, "Ta2": {"Vzz_1e21_V_per_m2": -17.2, "asymmetry": 0.0, "isotope": "181Ta", "quadrupole_coupling_size_MHz": 1316, "highest_NQR_line_MHz": 282}, "Ta3": {"Vzz_1e21_V_per_m2": -17.5, "asymmetry": 0.0, "isotope": "181Ta", "quadrupole_coupling_size_MHz": 1342, "highest_NQR_line_MHz": 288}, "V": {"Vzz_1e21_V_per_m2": -6.06, "asymmetry": 0.0, "Vzz_axis": "along c", "isotope": "51V", "quadrupole_coupling_size_MHz": 7.62, "highest_NQR_line_MHz": 1.63}, "Mo": {"Vzz_1e21_V_per_m2": -8.18, "asymmetry": 0.0, "isotope": "95Mo", "quadrupole_coupling_size_MHz": 4.35, "highest_NQR_line_MHz": 1.31}, "Se1": {"Vzz_1e21_V_per_m2": -9.48, "asymmetry": 0.0}, "Se2": {"Vzz_1e21_V_per_m2": -9.23, "asymmetry": 0.0}, "Se3": {"Vzz_1e21_V_per_m2": -5.04, "asymmetry": 0.0}, "Se4": {"Vzz_1e21_V_per_m2": -4.79, "asymmetry": 0.0}, "Se5": {"Vzz_1e21_V_per_m2": -11.0, "asymmetry": 0.0}, "Se6": {"Vzz_1e21_V_per_m2": -10.4, "asymmetry": 0.0}, "Se7": {"Vzz_1e21_V_per_m2": -5.21, "asymmetry": 0.0}, "Se8": {"Vzz_1e21_V_per_m2": -4.49, "asymmetry": 0.0}, "Se9": {"Vzz_1e21_V_per_m2": -4.69, "asymmetry": 0.0}, "Se10": {"Vzz_1e21_V_per_m2": -4.84, "asymmetry": 0.0}}}, "structure": {"cell": {"a": 3.407, "c": 96.661}, "sites": [["Ta", "3a", 0, 0, 0], ["Ta", "3a", 0, 0, 0.1984], ["Ta", "3a", 0, 0, 0.5992], ["V", "3a", 0, 0, 0.3995], ["Mo", "3a", 0, 0, 0.7985], ["Se", "3a", 0, 0, 0.05], ["Se", "3a", 0, 0, 0.0823], ["Se", "3a", 0, 0, 0.2485], ["Se", "3a", 0, 0, 0.2832], ["Se", "3a", 0, 0, 0.4484], ["Se", "3a", 0, 0, 0.482], ["Se", "3a", 0, 0, 0.6493], ["Se", "3a", 0, 0, 0.684], ["Se", "3a", 0, 0, 0.8477], ["Se", "3a", 0, 0, 0.8824]], "relaxed_in": "r²SCAN+rVV10", "starting_structure": "a calculated one, made by putting other elements into a structure from the Materials Project or the Crystallography Open Database and relaxing it with the learned potential PET-OMat"}, "ground_state": {"method": "r²SCAN+rVV10", "program": "dft", "energy_above_hull_meV_per_atom": 26, "magnetic_order": "ferromagnetic", "kind_of_order_is_decided_in_this_method": false}, "notes_on_the_results": {"notes": ["By Löwdin's projections, V's d orbitals hold 3.79 electrons, and dxy + dx²−y² − (dxz + dyz)/2 − dz² is −0.18, with z along the axis of Vzz. These counts move charge from anions to cations, so they compare only between sites with like neighbours, and to about 0.03 electron. A positive imbalance makes Vzz more positive, but uneven p orbitals, which aren't counted, often outweigh it.", "At Ta1, Ta2, Ta3, Mo, Se1, Se2, Se3, Se4, Se5, Se6, Se7, Se8, Se9 and Se10, a coarser mesh of k-points may change the gradient by up to a quarter, or by 0.04 × 10²¹ V/m² where it is small.", "The remaining notes are on the crystal's structure and ground state.", "The crystal's relaxation moved far from the starting structure.", "The magnetic order is undecided, since the lowest states are too close to rank with confidence.", "Spin–orbit coupling takes the ground state's density of states at the Fermi level from 0.32 to 0.48 per eV per atom."]}, "run_times": {"this_property": ["r²SCAN+rVV10 single point with electric field gradients, 4 runs (15 atoms, spin-polarised): from 6.8 min to 14 min (both of those: 375 k-points) on 16 vCPUs (AMD EPYC), summing to 39 min.", "r²SCAN+rVV10 single point (15 atoms, 315 k-points, spin-polarised): 17 min on 32 vCPUs (Intel Xeon).", "Together these used 20 vCPU-hours."]}}